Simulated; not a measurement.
{"formula": "Cs4PbBr6", "space_group": "R-3c", "property": "relaxed structure and ground state", "method": {"name": "r²SCAN0", "program": "dft", "in_general": "The crystal is relaxed with density functional theory in a plane-wave PAW code, using r²SCAN0, a hybrid of r²SCAN with a quarter of exact exchange, with spin. DFT starts from a learned potential's guess (PET-MAD or PET-OMat) where that lies near the starting structure, and from the starting structure too where the guess goes far. A few collinear magnetic orders are tried wherever a moment survives, and the relaxation keeps the starting symmetry unless such an order lowers it. All this is at 0 K, for perfectly ordered crystals, without zero-point energy, spin–orbit coupling, a Hubbard U or long-range dispersion forces. Here r²SCAN relaxes each crystal first and searches its magnetic orders. r²SCAN0 then relaxes it again on a coarser k-mesh, and its energy is corrected to the usual mesh by the change that r²SCAN shows between the two. In HSE06, where we tested it, that leaves an error of about 2 meV per atom in an insulator, and up to 20 in a metal. Where both functionals give a crystal no moments and a gap of over 0.15 eV, and r²SCAN shows that the coarser mesh displaces its structure, that is corrected in the same way.", "caveats": ["Spin–orbit coupling, which is left out, may narrow this gap. In our tests on 186 insulators with lead, pooled over methods from PBE and r²SCAN to hybrids and G₀W₀, it took 0.3 eV off the gap in the median, and up to 1.4."]}, "structure": {"cell": {"a": 13.809, "c": 17.392}, "sites": [["Cs", "6a", 0, 0, 0.25], ["Cs", "18e", 0.3755, 0, 0.25], ["Pb", "6b", 0, 0, 0], ["Br", "36f", 0.0284, 0.1917, 0.3988]], "relaxed_in": "r²SCAN0", "starting_structure": "a measured one from the Crystallography Open Database", "before_relaxation": {"space_group": "R-3c", "cell": {"a": 13.722, "c": 17.299}, "sites": [["Cs", "6a", 0, 0, 0.25], ["Cs", "18e", 0.3751, 0, 0.25], ["Pb", "6b", 0, 0, 0], ["Br", "36f", 0.029, 0.1926, 0.3985]]}}, "values": {"volume_Å3_per_atom": 43.52, "density_g_per_cm3": 4.23, "formation_energy_eV_per_atom": -1.862, "band_gap_eV": 5.7, "least_direct_gap_eV": 5.7, "magnetic_order": "none"}, "measured": ["Measured at an unlisted temperature: a = 13.722 Å and c = 17.299 Å (Chemistry of Materials, 2017; COD 4002857). The relaxed volume is 1.8% larger. In the measured cell, the relaxed fractional coordinates put every atom within 0.02 Å of its measured place."], "notes_on_the_results": {"notes": ["Relaxed Cs₄PbBr₆: space group R-3c, 22 atoms in the primitive cell, 43.52 Å³ per atom, 4.23 g/cm³", "Neighbours: Cs1 has 6 Br at 3.58 Å [distorted CsBr₆ trigonal prism]. Cs2 has 8 Br at 3.71 to 3.84 Å. Pb has 6 Br at 3.04 Å [PbBr₆ octahedron]. Br has 1 Pb at 3.04 Å and 5 Cs at 3.58 to 3.84 Å.", "Formation energy: −1.862 eV per atom, from bcc Cs (space group Im-3m), fcc Pb (space group Fm-3m) and solid Br₂ (space group Cmce).", "Magnetism: no moments.", "r²SCAN had relaxed the crystal to 43.77 Å³ per atom.", "Band gap (r²SCAN0): 5.70 eV, direct, at Γ. The valence bands are as high at the zone-boundary point k = (0, 0, 1.5), to within 0.01 eV. Spin–orbit coupling, which is left out, may narrow this gap. In our tests on 186 insulators with lead, pooled over methods from PBE and r²SCAN to hybrids and G₀W₀, it took 0.3 eV off the gap in the median, and up to 1.4. On this structure r²SCAN's gap is 4.29 eV, and direct. Here k is in the reciprocal axes of the conventional cell."]}, "run_times": {"this_calculation": ["The learned potential PET-MAD, first guess at the structure, which DFT may not use (22 atoms): 13 s on 4 vCPUs (AMD EPYC).", "r²SCAN single point, 2 runs (22 atoms): 7 s (3×3×3 k-mesh, spin-polarised) and 10 s (54 k-points) on 16 vCPUs.", "r²SCAN single point (22 atoms, 4 k-points): 10 s on 4 vCPUs (Intel Xeon).", "r²SCAN relaxation, 2 runs (22 atoms): 6 s (3×3×3 k-mesh, 4 steps) and 11 s (54 k-points, 2 steps) on 16 vCPUs.", "r²SCAN0 relaxation (22 atoms, 4 k-points, 4 steps): 43 s on 16 vCPUs (Intel Xeon).", "r²SCAN single point with band energies, 2 runs (22 atoms, 3×3×3 k-mesh): 9 s (bands at 6 k-points) and 11 s (bands at 24 k-points) on 16 vCPUs.", "r²SCAN0 single point (22 atoms, 2×2×2 k-mesh): 19 s on 32 vCPUs (Intel Xeon).", "Together these used 38 vCPU-minutes."]}}